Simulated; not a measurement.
{"formula": "HgInAsSe", "space_group": "R3m", "property": "point defect", "of": {"defect": "Se on As's site"}, "method": {"name": "r²SCAN+rVV10 supercell at one k-point, searched from several starting structures in PBEsol, corrected for its size, and set against HSE06's band edges", "program": "VASP 6.6.1, with our DFT code for the band edges and the permittivity, and pydefect 0.10.1 for the correction", "known_error": "This sort of defect wasn't checked systematically, but donors' levels deeper than 0.1 eV were 0.4 eV from measured ones on average, and anion vacancies' 0.6 eV; formation energies were 0.5 eV off for Schottky and Frenkel pairs, nearly all in halides, and a like calculation of neutral oxygen vacancies was 0.8 eV off; those tests had no host whose gap r²SCAN closes."}, "notes": ["Charges from +1 to −1 were calculated, in a supercell of 48 atoms whose images lie 11.4 Å apart. There, at one mean-value k-point, away from Γ, VASP relaxed ten defect structures with PBEsol, and then, with r²SCAN+rVV10, the best at each charge that the defect held. A relaxation stops, often at its first step in the second functional, once it is predicted to gain under 4 meV more in the first or 8 meV in the second, and that gain is counted. One that runs out of steps may have up to 50 meV left. The size correction (after Kumagai and Oba) uses a static permittivity of 16.0 to 18.5 by axis, from our DFT code's perturbation theory with r²SCAN. That functional gives this crystal next to no gap, so the permittivity is a rough one, from a coarse k-mesh that avoids the points of high symmetry."], "caution": "Some of these results are doubtful; see the notes after them.", "values": {"host_band_gap_eV": 0.2, "stable_charges": [1, 0], "transition_levels": [{"charges": "+1/0", "above_valence_band_eV": 0.2, "below_conduction_band_eV": 0.0, "kind": "shallow donor"}], "formation_energy_with_fermi_level_at_valence_band_top_eV": {"+1": -0.36, "0": -0.16}, "formation_energy_with_fermi_level_in_mid_gap_eV": -0.26, "growth_for_these_energies": {"favours_the_defect": "most", "chemical_potentials_from_elements_at_0_K_eV": {"Se": -0.65, "As": 0.0}, "in_equilibrium_with": ["the phases into which the crystal would decompose, in its place", "elemental As", "elemental Hg", "solid InAs from the Materials Project", "solid HgIn₃AsSe₄ (structure by analogy)"]}}, "structure": {"cell": {"a": 4.311, "c": 21.274}, "sites": [["Hg", "3a", 0, 0, 0], ["In", "3a", 0, 0, 0.4926], ["As", "3a", 0, 0, 0.1207], ["Se", "3a", 0, 0, 0.6159]], "relaxed_in": "r²SCAN+rVV10", "starting_structure": "a calculated one, made by putting other elements into a structure from the Materials Project or the Crystallography Open Database and relaxing it with the learned potential PET-OMat"}, "ground_state": {"method": "r²SCAN+rVV10", "program": "our DFT code", "energy_above_hull_meV_per_atom": 24, "magnetic_order": "none"}, "notes_on_the_results": {"notes": ["Its formation energy is below zero at every Fermi level, so either the crystal takes up this defect in bulk, or a competing phase that would limit it isn't listed.", "Aligned by the mean electrostatic potential, HSE06's valence-band top lies 0.18 eV below r²SCAN+rVV10's, and its conduction-band bottom 0.03 eV above r²SCAN+rVV10's, whose gap is 0.00 eV with the supercell's settings. Since its bands meet or nearly do, r²SCAN+rVV10's edges needn't be the same states as HSE06's, so whatever rests on them is rough. Spin–orbit coupling is left out, and may narrow that gap by up to a few tenths of an eV. Unless it is said below, a deep level stays put while those edges move, so its depth changes by that edge's shift.", "The level (+1/0) is shallow: no deeper state of its electron was found by a search that began in PBEsol, and a hydrogen-like model with a calculated band mass of 0.064 free-electron masses binds it by under 0.01 eV.", "At a charge of +1, it has 3 In at 2.69 Å and 1 Hg at 2.86 Å, where As had 1 Hg at 2.57 Å and 3 In at 2.62 Å.", "These energies put the crystal 24 meV per atom above its competing phases of other formulas, which is within the functional's error, so it is taken as level with them, which narrows the chemical potentials' range or fixes them.", "At a charge of −1 the extra electrons spread widely from each of the search's usual starting structures that settled in PBEsol, whose conduction band lies too low. So four distorted starting structures were relaxed again at a k-point where that band lies 0.40 eV higher. The lowest structure that kept those electrons localised gave no such state back at the usual k-point, with its atoms held. A DX centre isn't ruled out.", "With so narrow a gap in r²SCAN the bands are far from parabolic, so the band mass is rough, and so is a shallow level's depth. Only the nearest neighbours are listed, so longer bonds may be left out.", "The remaining notes are on the crystal's structure and ground state.", "The ground state's bands, in r²SCAN+rVV10, touch or overlap only slightly, and that functional can close a real gap."]}, "run_times": {"this_property": ["Our DFT code, r²SCAN single point, 2 runs (4 atoms): 4 s (108 k-points) and 31 s (2,048 k-points) on 4 vCPUs (AMD EPYC).", "Our DFT code, r²SCAN single point with band energies, 2 runs (4 atoms, 500 k-points): 13 s (bands at 3 k-points) and 22 s (bands at 213 k-points) on 4 vCPUs (AMD EPYC).", "Our DFT code, r²SCAN single point with band energies (4 atoms, 500 k-points, bands at 663 k-points): 14 s on 16 vCPUs (AMD EPYC).", "Our DFT code, HSE06 single point (4 atoms, 196 k-points): 37 s on 16 vCPUs (AMD EPYC).", "Our DFT code, HSE06 single point with band energies, 2 runs (4 atoms, 196 k-points, bands at 3 k-points): 47 to 57 s each on 16 vCPUs (AMD EPYC).", "Our DFT code, r²SCAN single point with band energies (4 atoms, 196 k-points, bands at 4 k-points): 4 s on 4 vCPUs (AMD EPYC).", "Our DFT code, r²SCAN DFPT permittivity and Born charges with their ground state (4 atoms, 64 k-points): 82 s on 4 vCPUs (AMD EPYC).", "Our DFT code, r²SCAN DFPT Γ-point phonons with their ground state (4 atoms, 64 k-points): 3.2 min on 4 vCPUs (AMD EPYC).", "pydefect, finite-size charge corrections, 10 runs: 2 to 3 s each on 4 vCPUs (AMD EPYC), summing to 26 s.", "Its runs, timed or not, include those on the perfect crystal, and any on an element, but not those behind its hull of competing phases."]}}